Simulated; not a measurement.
{"formula": "URu2Si2", "space_group": "I4/mmm", "property": "a calculation that gave no result", "of": "relaxed structure and ground state", "method": {"name": "AM05", "program": "VASP 6.6.1", "in_general": "The crystal is relaxed with density functional theory in VASP, a plane-wave PAW code, using AM05, a GGA functional, with spin. DFT starts from a learned potential's guess (PET-MAD or PET-OMat) where that lies near the starting structure, and from the starting structure too where the guess goes far. A few collinear magnetic orders are tried wherever a moment survives, and the relaxation keeps the starting symmetry unless such an order lowers it. All this is at 0 K, for perfectly ordered crystals, without zero-point energy, spin–orbit coupling, a Hubbard U or long-range dispersion forces. VASP gives the energies, forces and stresses, and our own optimiser moves the atoms and the cell, with the stress corrected for the finite cutoff."}, "notes": ["Its times may leave out other runs that it had begun."], "structure": {"relaxed_in": null, "starting_structure": "a measured one from the Crystallography Open Database", "before_relaxation": {"space_group": "I4/mmm", "cell": {"a": 4.13, "c": 9.6}, "sites": [["U", "2a", 0, 0, 0], ["Ru", "4d", 0, 0.5, 0.25], ["Si", "4e", 0, 0, 0.371]]}}, "notes_on_the_results": {"notes": ["The electrons settled in another state when the bands were calculated."]}, "run_times": {"this_calculation": ["VASP, AM05 single point, 13 runs: from 26 s (5 atoms, 75 k-points, spin-polarised, light settings) to 4.0 min (5 atoms, 1,024 k-points, spin-polarised) on 16 vCPUs, summing to 27 min.", "VASP, AM05 single point, 5 runs (20 atoms, spin-polarised): from 8.1 min (128 k-points, light settings) to 26 min (256 k-points) on 32 vCPUs, summing to 77 min.", "The learned potential PET-OMat, finite-difference Hessian to precondition DFT's relaxation, 7 runs: from 7 s to 14 s (both of those: 5 atoms) on 4 vCPUs, summing to 73 s.", "VASP, AM05 relaxation, 5 runs (5 atoms, 3 steps): from 95 s (256 k-points) to 4.3 min (256 k-points, spin-polarised) on 16 vCPUs, summing to 15 min.", "VASP, AM05 relaxation, 2 runs (20 atoms, 256 k-points, spin-polarised, 3 steps): 42 to 51 min each on 32 vCPUs (AMD EPYC).", "VASP, AM05 single point with band energies, 3 runs (20 atoms, 256 k-points, bands at 132 k-points, spin-polarised): 24 to 35 min each on 32 vCPUs (AMD EPYC), summing to 86 min.", "Together these used 148 vCPU-hours."]}}